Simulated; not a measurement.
{"formula": "CoFeCrO4", "space_group": "Imma", "property": "infrared spectrum", "method": {"name": "r²SCAN+U (U = 2.3 eV on Co, 2.5 eV on Fe and 1 eV on Cr), from the harmonic vibrations at Γ and the Born charges, with those charges from Berry phases, and with the electronic permittivity in HSE06", "program": "dft", "known_error": "In our tests of r²SCAN on 200 measured infrared and Raman lines of 41 crystals, half of the frequencies were within 1.6% and nine in ten within 7%, soft ones worst, but no intensity was compared with a measurement; none of those tests was on a magnet."}, "notes": ["In our tests HSE06's electronic permittivity was 5% below the measured one in MnO, and 7 to 25% below PBEsol+U's in four oxides.", "By symmetry, the optical modes are 5Ag + 2B1g + 4B2g + 4B3g, seen in Raman spectra alone; 8B1u + 6B2u + 6B3u, seen in infrared spectra alone; and 4Au, seen in neither.", "Only a few kinds of bond are examined in naming a mode's motion, so it may also stretch others.", "The lines are at their harmonic, transverse frequencies. Stability away from Γ wasn't calculated. Intensities are areas, averaged over directions and for a mole of the formula as it's written. A relative one has the largest as 100, and is null where symmetry forbids the line. Brackets give the direction of the field that is absorbed. Only the main shares of the kinetic energy are given.", "The remaining notes are on the crystal's structure and ground state.", "In our tests on oxides, the gap in r²SCAN with a U missed measured ones by 0.5 eV on average, and was about as often too wide as too narrow.", "r²SCAN+U can choose the wrong magnetic order, or give one to a crystal that really has none."], "caution": "Some of these results are doubtful; see the notes after them.", "values": {"infrared_active_lines": 20, "strongest_line_cm-1": 541, "its_intensity_km_per_mol": 967, "total_intensity_km_per_mol": 4917, "highest_polar_longitudinal_frequency_cm-1": 721, "lines": [{"frequency_cm-1": 150, "symmetry": "B3u (∥ a)", "relative_intensity": 0, "raman_active": false, "kinetic_energy": "Co 76%"}, {"frequency_cm-1": 173, "symmetry": "Au", "relative_intensity": null, "raman_active": false, "kinetic_energy": "Co 70%, Cr 17%"}, {"frequency_cm-1": 189, "symmetry": "B3u (∥ a)", "relative_intensity": 2, "raman_active": false, "kinetic_energy": "Co 53%, Fe 32%"}, {"frequency_cm-1": 194, "symmetry": "B2u (∥ b)", "relative_intensity": 0, "raman_active": false, "kinetic_energy": "Cr 49%, Co 32%, O 17%"}, {"frequency_cm-1": 208, "symmetry": "B2u (∥ b)", "relative_intensity": 1, "raman_active": false, "kinetic_energy": "Cr 45%, Fe 33%, O 20%"}, {"frequency_cm-1": 210, "symmetry": "B1u (∥ c)", "relative_intensity": 2, "raman_active": false, "kinetic_energy": "Co 40%, Fe 32%, O 15%"}, {"frequency_cm-1": 211, "symmetry": "B3g", "relative_intensity": null, "raman_active": true, "kinetic_energy": "Fe 77%, O 23%"}, {"frequency_cm-1": 216, "symmetry": "Ag", "relative_intensity": null, "raman_active": true, "kinetic_energy": "Fe 76%, O 24%"}, {"frequency_cm-1": 220, "symmetry": "B2g", "relative_intensity": null, "raman_active": true, "kinetic_energy": "Fe 80%, O 20%"}, {"frequency_cm-1": 234, "symmetry": "B1u (∥ c)", "relative_intensity": 0, "raman_active": false, "kinetic_energy": "Co 72%, Cr 16%"}, {"frequency_cm-1": 268, "symmetry": "Au", "relative_intensity": null, "raman_active": false, "kinetic_energy": "Cr 71%, Co 23%"}, {"frequency_cm-1": 292, "symmetry": "B1g", "relative_intensity": null, "raman_active": true, "kinetic_energy": "O 100%"}, {"frequency_cm-1": 305, "symmetry": "B2g", "relative_intensity": null, "raman_active": true, "kinetic_energy": "O 93%"}, {"frequency_cm-1": 343, "symmetry": "B3u (∥ a)", "relative_intensity": 20, "raman_active": false, "kinetic_energy": "Fe 32%, Co 27%, Cr 24%"}, {"frequency_cm-1": 353, "symmetry": "B2u (∥ b)", "relative_intensity": 5, "raman_active": false, "kinetic_energy": "Co 38%, O 23%, Fe 23%"}, {"frequency_cm-1": 355, "symmetry": "Ag", "relative_intensity": null, "raman_active": true, "kinetic_energy": "O 90%"}, {"frequency_cm-1": 359, "symmetry": "B1u (∥ c)", "relative_intensity": 13, "raman_active": false, "kinetic_energy": "Co 54%, Cr 18%, Fe 15%"}, {"frequency_cm-1": 360, "symmetry": "B3g", "relative_intensity": null, "raman_active": true, "kinetic_energy": "O 94%"}, {"frequency_cm-1": 382, "symmetry": "B3u (∥ a)", "relative_intensity": 25, "raman_active": false, "kinetic_energy": "O 85%"}, {"frequency_cm-1": 414, "symmetry": "B1u (∥ c)", "relative_intensity": 11, "raman_active": false, "kinetic_energy": "Cr 67%, O 17%"}, {"frequency_cm-1": 417, "symmetry": "Au", "relative_intensity": null, "raman_active": false, "kinetic_energy": "O 83%", "motion": "stretches Cr–O"}, {"frequency_cm-1": 419, "symmetry": "B1g", "relative_intensity": null, "raman_active": true, "kinetic_energy": "O 100%", "motion": "stretches Cr–O"}, {"frequency_cm-1": 424, "symmetry": "B3u (∥ a)", "relative_intensity": 19, "raman_active": false, "kinetic_energy": "O 65%, Cr 28%"}, {"frequency_cm-1": 424, "symmetry": "B2u (∥ b)", "relative_intensity": 4, "raman_active": false, "kinetic_energy": "O 69%, Cr 28%", "motion": "stretches Cr–O"}, {"frequency_cm-1": 446, "symmetry": "B2u (∥ b)", "relative_intensity": 90, "raman_active": false, "kinetic_energy": "O 59%, Cr 36%", "motion": "stretches Cr–O"}, {"frequency_cm-1": 447, "symmetry": "B1u (∥ c)", "relative_intensity": 38, "raman_active": false, "kinetic_energy": "Cr 51%, O 48%", "motion": "stretches Cr–O"}, {"frequency_cm-1": 471, "symmetry": "Au", "relative_intensity": null, "raman_active": false, "kinetic_energy": "O 98%"}, {"frequency_cm-1": 475, "symmetry": "B2g", "relative_intensity": null, "raman_active": true, "kinetic_energy": "O 94%"}, {"frequency_cm-1": 481, "symmetry": "B1u (∥ c)", "relative_intensity": 15, "raman_active": false, "kinetic_energy": "O 93%", "motion": "stretches Cr–O"}, {"frequency_cm-1": 500, "symmetry": "Ag", "relative_intensity": null, "raman_active": true, "kinetic_energy": "O 95%"}, {"frequency_cm-1": 506, "symmetry": "B3g", "relative_intensity": null, "raman_active": true, "kinetic_energy": "O 92%", "motion": "stretches Cr–O"}, {"frequency_cm-1": 541, "symmetry": "B3u (∥ a)", "relative_intensity": 100, "raman_active": false, "kinetic_energy": "O 82%", "motion": "stretches Fe–O and Cr–O"}, {"frequency_cm-1": 562, "symmetry": "B2g", "relative_intensity": null, "raman_active": true, "kinetic_energy": "O 93%", "motion": "stretches Fe–O"}, {"frequency_cm-1": 563, "symmetry": "B1u (∥ c)", "relative_intensity": 76, "raman_active": false, "kinetic_energy": "O 87%", "motion": "stretches Fe–O and Cr–O"}, {"frequency_cm-1": 593, "symmetry": "B2u (∥ b)", "relative_intensity": 74, "raman_active": false, "kinetic_energy": "O 85%", "motion": "stretches Fe–O"}, {"frequency_cm-1": 596, "symmetry": "Ag", "relative_intensity": null, "raman_active": true, "kinetic_energy": "O 92%", "motion": "stretches Fe–O"}, {"frequency_cm-1": 617, "symmetry": "B3g", "relative_intensity": null, "raman_active": true, "kinetic_energy": "O 92%", "motion": "stretches Fe–O and Cr–O"}, {"frequency_cm-1": 670, "symmetry": "B1u (∥ c)", "relative_intensity": 11, "raman_active": false, "kinetic_energy": "O 96%", "motion": "stretches Fe–O"}, {"frequency_cm-1": 699, "symmetry": "Ag", "relative_intensity": null, "raman_active": true, "kinetic_energy": "O 99%", "motion": "stretches Fe–O"}]}, "structure": {"cell": {"a": 5.852, "b": 5.922, "c": 8.415}, "sites": [["Co", "4c", 0.25, 0.25, 0.25], ["Fe", "4e", 0, 0.25, 0.6331], ["Cr", "4a", 0, 0, 0], ["O", "8h", 0, 0.0067, 0.2355], ["O", "8i", 0.23, 0.25, -0.0006]], "relaxed_in": "r²SCAN+U (U = 2.3 eV on Co, 2.5 eV on Fe and 1 eV on Cr)", "starting_structure": "a calculated one from the Materials Project"}, "ground_state": {"method": "r²SCAN+U", "program": "dft", "energy_above_hull_meV_per_atom": 15, "magnetic_order": "ferrimagnetic"}, "notes_on_the_results": {"notes": ["The second strongest line, at 446 cm⁻¹, is 90% as strong as the strongest, so a small error could make them change places.", "The Born charges, as means over directions and each element's atoms, are 2.14 for Co, 3.22 for Fe, 3.13 for Cr and −2.12 for O. A line's dipole needn't follow from the mean Born charges, since their principal values run from −3.00 to −1.49 for O.", "The remaining notes are on the crystal's structure and ground state.", "Another structure of this formula, one from OQMD in space group P4_122, lies 7 meV per atom below the crystal."]}, "run_times": {"this_property": ["r²SCAN+U finite-difference Γ-point phonons with their ground state (14 atoms, 5×5×5 k-mesh, spin-polarised): 4.0 min on 16 vCPUs (AMD EPYC).", "r²SCAN+U single point with Berry-phase polarisation, 9 runs (14 atoms, 5×5×5 k-mesh, spin-polarised): 37 s to 1.8 min each on 4 vCPUs, summing to 11 min.", "r²SCAN+U single point with Berry-phase polarisation, 7 runs (14 atoms, 5×5×5 k-mesh, spin-polarised): 23 to 30 s each on 16 vCPUs (AMD EPYC), summing to 3.0 min.", "HSE06 single point (14 atoms, 3×3×3 k-mesh, spin-polarised): 66 s on 16 vCPUs (AMD EPYC).", "HSE06 DFPT permittivity and Born charges with their ground state (14 atoms, 3×3×3 k-mesh, further k-points of its own for the field's response, spin-polarised): 2.9 min on 16 vCPUs (AMD EPYC).", "Together these used 3.7 vCPU-hours."]}}